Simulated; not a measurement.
{"formula": "SrCuCrS3", "space_group": "P2_1/m", "property": "band gap and magnetic moments under pressure", "method": {"name": "r²SCAN, from cells of slightly less and more volume with the shape and atoms relaxed, at 0 K", "program": "dft", "known_error": "In our tests of r²SCAN on nine mostly stiff crystals without moments, the gap's dE/d ln V was on average 1.0 eV from the measured one and its dE/dP 7 meV per GPa, though a soft crystal's error per GPa can be many times that, and those tests say nothing of a magnet's slopes."}, "notes": ["The remaining notes are on the crystal's structure and ground state.", "r²SCAN can choose the wrong magnetic order, or give one to a crystal that really has none."], "caution": "Some of these results are doubtful; see the notes after them.", "values": {"gap_slope_with_pressure_meV_per_GPa": null, "gap_slope_with_log_volume_eV": null, "least_direct_gap_slope_with_log_volume_eV": -1.01, "log_moment_slope_with_log_volume": 0.3, "hydrostatic_bulk_modulus_GPa": 64.3}, "structure": {"cell": {"a": 7.565, "b": 3.744, "c": 8.47, "beta": 106.69}, "sites": [["Sr", "2e", 0.2105, 0.25, 0.2556], ["Cu", "2e", 0.0836, 0.25, 0.5918], ["Cr", "2e", 0.6707, 0.25, 0.1521], ["S", "2e", 0.1198, 0.25, 0.8688], ["S", "2e", 0.5433, 0.25, 0.8571], ["S", "2e", 0.7544, 0.25, 0.4562]], "relaxed_in": "r²SCAN", "starting_structure": "a calculated one from the Open Quantum Materials Database"}, "ground_state": {"method": "r²SCAN", "program": "dft", "energy_above_hull_meV_per_atom": 31, "band_gap_eV": 0.72, "magnetic_order": "antiferromagnetic"}, "notes_on_the_results": {"notes": ["With 2% less and more volume (steps of 0.02 in ln V), and the shape and atoms relaxed, in the same magnetic order, the pressure changes by +1.33 and −1.24 GPa, which is a bulk modulus of 64.3 GPa. Each 1% of volume changes a by 0.60%, b by 0.22% and c by 0.16%, and the angles too.", "The r²SCAN gap changes by +18 meV when squeezed and by −49 meV when stretched. Those make no single slope, as the bottom of the conduction bands moves to another k-point when stretched. The squeezed side alone gives a dE/d ln V of −0.89 eV and the stretched side −2.43, and neither counts as a result.", "The least direct gap changes by +18 meV when squeezed and by −23 meV when stretched, so its dE/d ln V is −1.01 eV and its dE/dP is 15.7 meV per GPa.", "The integral of the spin density's size, which is 0.58 μB per atom, changes by −0.59% when squeezed and by +0.62% when stretched, so d ln m/d ln V is 0.30.", "The remaining notes are on the crystal's structure and ground state.", "Without a U, the gap in r²SCAN of a compound with moments on an open d shell can be several times too narrow."]}, "run_times": {"this_property": ["r²SCAN relaxation in a fixed cell, 9 runs (24 atoms, 84 k-points, spin-polarised): from 22 s (2 steps) to 1.9 min (4 steps) on 16 vCPUs, summing to 6.3 min.", "r²SCAN single point with band energies, 3 runs (24 atoms, 84 k-points, spin-polarised): from 23 s (bands at 31 k-points) to 61 s (bands at 30 k-points) on 16 vCPUs, summing to 2.3 min.", "Together these used 2.3 vCPU-hours."]}}